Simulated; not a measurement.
{"formula": "W4BeB3", "space_group": "Pmm2", "property": "Bader charges", "method": {"name": "r²SCAN, with Bader's analysis of the density", "program": "our DFT code", "known_error": "In our tests on over 100 crystals, our DFT code's and VASP's mean charges of an element differed by 0.01 e in the median, and by about 0.3 e at most, in perchlorates, where our DFT code's match a calculation with all the electrons."}, "notes": ["Sites are numbered by element in the order of the structure's list, and are given only where an element's atoms differ by 0.05 e or more.", "A Bader charge is not an oxidation state: in a salt it's usually smaller, and in an alloy it also counts how the atoms share the space.", "Our own script averages the atoms' charges, and gives any maximum of the density on a bond between two like atoms of a non-metal or metalloid to those atoms.", "Electrons between the atoms, as in an electride, count as an atom's unless the density has a maximum there.", "The values leave out spin–orbit coupling."], "values": {"mean_charges_e": {"W": 0.49, "Be": 1.46, "B": -1.14}, "charges_of_unlike_sites_e": {"W1": 0.66, "W2": 0.61, "W3": 0.82, "W4": -0.14, "B1": -0.84, "B2": -1.73, "B3": -0.84}, "mean_basin_volumes_Å3": {"W": 13.9, "Be": 1.9, "B": 9.0}}, "structure": {"cell": {"a": 3.131, "b": 3.173, "c": 8.507}, "sites": [["W", "1a", 0, 0, 0], ["W", "1b", 0, 0.5, 0.4944], ["W", "1c", 0.5, 0, 0.2868], ["W", "1d", 0.5, 0.5, 0.7933], ["Be", "1a", 0, 0, 0.7078], ["B", "1b", 0, 0.5, 0.2042], ["B", "1c", 0.5, 0, 0.5775], ["B", "1d", 0.5, 0.5, 0.0819]], "relaxed_in": "r²SCAN", "starting_structure": "a calculated one from the Alexandria database"}, "ground_state": {"method": "r²SCAN", "program": "our DFT code", "energy_above_hull_meV_per_atom": 9, "magnetic_order": "none"}, "run_times": {"this_property": ["Our DFT code, r²SCAN single point with Bader charges (8 atoms, 968 k-points): 23 s on 4 vCPUs (AMD EPYC)."]}}